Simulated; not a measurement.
{"material": "amorphous NbTaO₅ on GaN", "family": "amorphous insulators on GaN and silicon carbide", "design": {"channel": "GaN", "host": "Nb", "guest": "Ta", "share": 0.5, "nitrogen": 0}, "what": "one periodic stack of amorphous NbTaO₅ and GaN(0001), with two interfaces", "formula": "Ga120Nb15Ta15H18N120O84", "method": "Quenched from the melt with the learned potential PET-MAD, and partly relaxed in r²SCAN with the channel's inner planes held. The barriers use this stack's line-up, HSE06 edges for the channel, and dielectric-dependent PBE0 edges for the vibrating glass. The channel is two mirrored halves, whose backs are capped with hydrogen and face each other across a gap.", "check_against_measurements": {"summary": "Barriers for holes were compared with 18 photoemission values from three groups, mostly of simple oxides on GaN. A change of insulator within one group's values was 0.63 eV off, against 1.03 eV for predicting no change, but among the metal oxides alone it was hardly better than predicting no change. Barriers for electrons failed the same check (1.6 eV off, no better than no change), and oxynitrides, the interface's own dipole and the other properties are unchecked.", "properties": {"barrier for holes": {"bar": "missed, with an error in a change of 0.63 eV, where 0.5 was allowed and predicting no change gives 1.03", "least_change_taken_as_resolved": "0.65 eV"}}, "failed": {"barrier for electrons": "an error in a change of 1.63 eV, against a bar of 0.50 and 1.60 for predicting no change"}}, "known_limit": "Against 12 measured cases on GaN and SiC, ten of this method's conduction edges were within about 0.8 eV, as often high as low. MgO's was about 3 eV too low, and that of an oxide of Al and Ti 1.5 eV too high. So a change in the barrier for electrons between insulators was no better than predicting none.", "caveats": ["By our own rule, a cell is partly crystallised if its cations' strongest Bragg peak is over half a perfect crystal's. Glassy ones have 0.15 to 0.4 of it, and some lie between.", "The hybrid's gaps of these glasses can miss those of real films by about 2 eV either way. Silica's is 9.9 eV against a measured 8.9 (Afanas'ev and Stesmans, 2000), and MgO's barriers on GaN are 2.3 eV for holes and 0.1 for electrons, against a measured 1.2 and 2.8 (Supardan and colleagues, 2019)."], "against_photoemission": "This very pair wasn't compared. In the check's Ta₂O₅ on GaN, the insulator's conduction edge over the channel's valence edge is 0.78 eV above one group's measured value, and the barrier for holes is 0.44 eV above one group's measured value. This design may miss by another amount.", "quench_ps": 13.8, "partly_crystallised": false, "strongest_bragg_peak_of_the_cations": 0.232, "barriers_ev": {"electrons": 0.488, "holes": 1.447}, "r2scan_gap_at_one_k_point_ev": 2.088, "largest_force_left_ev_angstrom": 0.57, "structure_from_learned_potential": {"lattice_angstrom": [[9.567, 5.524, 0.0], [-9.567, 5.524, 0.0], [0.0, 0.0, 46.935]], "sites_fractional": [["Ga", 0.0023, 0.4995, 0.5923], ["Ga", 0.1749, 0.8326, 0.5968], ["Ga", 0.0059, 0.0006, 0.5956], ["Ga", 0.175, 0.3329, 0.5984], ["Ga", 0.3349, 0.6625, 0.6002], ["Ga", 0.335, 0.1619, 0.5955], ["Ga", 0.5059, 0.5029, 0.5975], ["Ga", 0.6664, 0.8333, 0.5987], ["Ga", 0.5049, 0.001, 0.5971], ["Ga", 0.675, 0.3353, 0.5994], ["Ga", 0.8416, 0.6702, 0.5974], ["Ga", 0.8365, 0.1608, 0.5999], ["N", 0.1706, 0.6637, 0.5841], ["N", 0.3394, 0.9973, 0.5824], ["N", 0.1707, 0.1689, 0.583], ["N", 0.3371, 0.5002, 0.5841], ["N", 0.4972, 0.8289, 0.5845], ["N", 0.5057, 0.3333, 0.5858], ["N", 0.6732, 0.6693, 0.5848], ["N", 0.8358, 0.9975, 0.584], ["N", 0.6756, 0.1698, 0.5849], ["N", 0.8368, 0.5004, 0.583], ["N", 0.0086, 0.8348, 0.5835], ["N", 0.004, 0.3311, 0.5863], ["Ga", 0.1689, 0.6677, 0.542], ["Ga", 0.3344, 0.9994, 0.5417], ["Ga", 0.1671, 0.1672, 0.5419], ["Ga", 0.3338, 0.5006, 0.5428], ["Ga", 0.4992, 0.8323, 0.5429], ["Ga", 0.5012, 0.3337, 0.543], ["Ga", 0.6676, 0.6677, 0.5428], ["Ga", 0.8329, 0.9993, 0.5426], ["Ga", 0.6681, 0.1674, 0.5431], ["Ga", 0.8324, 0.4999, 0.5416], ["Ga", 0.0011, 0.8334, 0.5422], ["Ga", 0.0002, 0.3311, 0.5426], ["N", 0.0, 0.5, 0.5288], ["N", 0.1667, 0.8333, 0.5288], ["N", 0.0, 0.0, 0.5288], ["N", 0.1667, 0.3333, 0.5288], ["N", 0.3333, 0.6667, 0.5288], ["N", 0.3333, 0.1667, 0.5288], ["N", 0.5, 0.5, 0.5288], ["N", 0.6667, 0.8333, 0.5288], ["N", 0.5, 0.0, 0.5288], ["N", 0.6667, 0.3333, 0.5288], ["N", 0.8333, 0.6667, 0.5288], ["N", 0.8333, 0.1667, 0.5288], ["Ga", 0.0, 0.5, 0.4871], ["Ga", 0.1667, 0.8333, 0.4871], ["Ga", 0.0, 0.0, 0.4871], ["Ga", 0.1667, 0.3333, 0.4871], ["Ga", 0.3333, 0.6667, 0.4871], ["Ga", 0.3333, 0.1667, 0.4871], ["Ga", 0.5, 0.5, 0.4871], ["Ga", 0.6667, 0.8333, 0.4871], ["Ga", 0.5, 0.0, 0.4871], ["Ga", 0.6667, 0.3333, 0.4871], ["Ga", 0.8333, 0.6667, 0.4871], ["Ga", 0.8333, 0.1667, 0.4871], ["N", 0.1667, 0.6667, 0.4735], ["N", 0.3333, 1.0, 0.4735], ["N", 0.1667, 0.1667, 0.4735], ["N", 0.3333, 0.5, 0.4735], ["N", 0.5, 0.8333, 0.4735], ["N", 0.5, 0.3333, 0.4735], ["N", 0.6667, 0.6667, 0.4735], ["N", 0.8333, 1.0, 0.4735], ["N", 0.6667, 0.1667, 0.4735], ["N", 0.8333, 0.5, 0.4735], ["N", 0.0, 0.8333, 0.4735], ["N", 1.0, 0.3333, 0.4735], ["Ga", 0.1667, 0.6667, 0.4318], ["Ga", 0.3333, 1.0, 0.4318], ["Ga", 0.1667, 0.1667, 0.4318], ["Ga", 0.3333, 0.5, 0.4318], ["Ga", 0.5, 0.8333, 0.4318], ["Ga", 0.5, 0.3333, 0.4318], ["Ga", 0.6667, 0.6667, 0.4318], ["Ga", 0.8333, 1.0, 0.4318], ["Ga", 0.6667, 0.1667, 0.4318], ["Ga", 0.8333, 0.5, 0.4318], ["Ga", 0.0, 0.8333, 0.4318], ["Ga", 1.0, 0.3333, 0.4318], ["N", 0.0, 0.5, 0.4182], ["N", 0.1667, 0.8333, 0.4182], ["N", 0.0, 0.0, 0.4182], ["N", 0.1667, 0.3333, 0.4182], ["N", 0.3333, 0.6667, 0.4182], ["N", 0.3333, 0.1667, 0.4182], ["N", 0.5, 0.5, 0.4182], ["N", 0.6667, 0.8333, 0.4182], ["N", 0.5, 0.0, 0.4182], ["N", 0.6667, 0.3333, 0.4182], ["N", 0.8333, 0.6667, 0.4182], ["N", 0.8333, 0.1667, 0.4182], ["Ga", 0.0, 0.5, 0.3765], ["Ga", 0.1667, 0.8333, 0.3765], ["Ga", 0.0, 0.0, 0.3765], ["Ga", 0.1667, 0.3333, 0.3765], ["Ga", 0.3333, 0.6667, 0.3765], ["Ga", 0.3333, 0.1667, 0.3765], ["Ga", 0.5, 0.5, 0.3765], ["Ga", 0.6667, 0.8333, 0.3765], ["Ga", 0.5, 0.0, 0.3765], ["Ga", 0.6667, 0.3333, 0.3765], ["Ga", 0.8333, 0.6667, 0.3765], ["Ga", 0.8333, 0.1667, 0.3765], ["N", 0.1667, 0.6667, 0.3628], ["N", 0.3333, 1.0, 0.3628], ["N", 0.1667, 0.1667, 0.3628], ["N", 0.3333, 0.5, 0.3628], ["N", 0.5, 0.8333, 0.3628], ["N", 0.5, 0.3333, 0.3628], ["N", 0.6667, 0.6667, 0.3628], ["N", 0.8333, 1.0, 0.3628], ["N", 0.6667, 0.1667, 0.3628], ["N", 0.8333, 0.5, 0.3628], ["N", 0.0, 0.8333, 0.3628], ["N", 1.0, 0.3333, 0.3628], ["H", 0.3333, 1.0, 0.3411], ["H", 0.1667, 0.1667, 0.3411], ["H", 0.3333, 0.5, 0.3411], ["H", 0.5, 0.8333, 0.3411], ["H", 0.6667, 0.6667, 0.3411], ["H", 0.6667, 0.1667, 0.3411], ["H", 0.8333, 0.5, 0.3411], ["H", 0.0, 0.8333, 0.3411], ["H", 1.0, 0.3333, 0.3411], ["Ga", 0.9946, 0.5028, 0.0001], ["Ga", 0.1597, 0.8303, 0.9988], ["Ga", 0.9897, 0.9962, 0.001], ["Ga", 0.162, 0.3372, 0.0024], ["Ga", 0.328, 0.667, 0.0011], ["Ga", 0.3171, 0.1623, 0.9966], ["Ga", 0.4946, 0.4952, 0.999], ["Ga", 0.662, 0.8311, 0.9987], ["Ga", 0.4928, 0.9976, 0.0], ["Ga", 0.6573, 0.3302, 0.0014], ["Ga", 0.8232, 0.6613, 0.9985], ["Ga", 0.8249, 0.1679, 0.9991], ["N", 0.1611, 0.6667, 0.0146], ["N", 0.3259, 0.0006, 0.012], ["N", 0.1572, 0.1655, 0.0138], ["N", 0.3337, 0.5034, 0.0144], ["N", 0.4986, 0.8347, 0.0134], ["N", 0.4864, 0.3252, 0.0132], ["N", 0.6593, 0.6634, 0.013], ["N", 0.8245, 0.0009, 0.0132], ["N", 0.6578, 0.1635, 0.0141], ["N", 0.8247, 0.497, 0.0139], ["N", 0.992, 0.8279, 0.0131], ["N", 0.992, 0.3338, 0.0132], ["Ga", 0.166, 0.667, 0.0555], ["Ga", 0.3323, 0.0006, 0.0544], ["Ga", 0.1663, 0.1663, 0.0552], ["Ga", 0.3347, 0.5013, 0.0555], ["Ga", 0.5007, 0.8339, 0.055], ["Ga", 0.4974, 0.3318, 0.0548], ["Ga", 0.6659, 0.6661, 0.0547], ["Ga", 0.8318, 0.0001, 0.0549], ["Ga", 0.6656, 0.1661, 0.0553], ["Ga", 0.8325, 0.5002, 0.0552], ["Ga", 0.999, 0.8318, 0.0548], ["Ga", 0.9984, 0.3334, 0.0551], ["N", 0.0, 0.5, 0.069], ["N", 0.1667, 0.8333, 0.069], ["N", 0.0, 0.0, 0.069], ["N", 0.1667, 0.3333, 0.069], ["N", 0.3333, 0.6667, 0.069], ["N", 0.3333, 0.1667, 0.069], ["N", 0.5, 0.5, 0.069], ["N", 0.6667, 0.8333, 0.069], ["N", 0.5, 0.0, 0.069], ["N", 0.6667, 0.3333, 0.069], ["N", 0.8333, 0.6667, 0.069], ["N", 0.8333, 0.1667, 0.069], ["Ga", 0.0, 0.5, 0.1107], ["Ga", 0.1667, 0.8333, 0.1107], ["Ga", 0.0, 0.0, 0.1107], ["Ga", 0.1667, 0.3333, 0.1107], ["Ga", 0.3333, 0.6667, 0.1107], ["Ga", 0.3333, 0.1667, 0.1107], ["Ga", 0.5, 0.5, 0.1107], ["Ga", 0.6667, 0.8333, 0.1107], ["Ga", 0.5, 0.0, 0.1107], ["Ga", 0.6667, 0.3333, 0.1107], ["Ga", 0.8333, 0.6667, 0.1107], ["Ga", 0.8333, 0.1667, 0.1107], ["N", 0.1667, 0.6667, 0.1243], ["N", 0.3333, 1.0, 0.1243], ["N", 0.1667, 0.1667, 0.1243], ["N", 0.3333, 0.5, 0.1243], ["N", 0.5, 0.8333, 0.1243], ["N", 0.5, 0.3333, 0.1243], ["N", 0.6667, 0.6667, 0.1243], ["N", 0.8333, 1.0, 0.1243], ["N", 0.6667, 0.1667, 0.1243], ["N", 0.8333, 0.5, 0.1243], ["N", 0.0, 0.8333, 0.1243], ["N", 1.0, 0.3333, 0.1243], ["Ga", 0.1667, 0.6667, 0.166], ["Ga", 0.3333, 1.0, 0.166], ["Ga", 0.1667, 0.1667, 0.166], ["Ga", 0.3333, 0.5, 0.166], ["Ga", 0.5, 0.8333, 0.166], ["Ga", 0.5, 0.3333, 0.166], ["Ga", 0.6667, 0.6667, 0.166], ["Ga", 0.8333, 1.0, 0.166], ["Ga", 0.6667, 0.1667, 0.166], ["Ga", 0.8333, 0.5, 0.166], ["Ga", 0.0, 0.8333, 0.166], ["Ga", 1.0, 0.3333, 0.166], ["N", 0.0, 0.5, 0.1796], ["N", 0.1667, 0.8333, 0.1796], ["N", 0.0, 0.0, 0.1796], ["N", 0.1667, 0.3333, 0.1796], ["N", 0.3333, 0.6667, 0.1796], ["N", 0.3333, 0.1667, 0.1796], ["N", 0.5, 0.5, 0.1796], ["N", 0.6667, 0.8333, 0.1796], ["N", 0.5, 0.0, 0.1796], ["N", 0.6667, 0.3333, 0.1796], ["N", 0.8333, 0.6667, 0.1796], ["N", 0.8333, 0.1667, 0.1796], ["Ga", 0.0, 0.5, 0.2213], ["Ga", 0.1667, 0.8333, 0.2213], ["Ga", 0.0, 0.0, 0.2213], ["Ga", 0.1667, 0.3333, 0.2213], ["Ga", 0.3333, 0.6667, 0.2213], ["Ga", 0.3333, 0.1667, 0.2213], ["Ga", 0.5, 0.5, 0.2213], ["Ga", 0.6667, 0.8333, 0.2213], ["Ga", 0.5, 0.0, 0.2213], ["Ga", 0.6667, 0.3333, 0.2213], ["Ga", 0.8333, 0.6667, 0.2213], ["Ga", 0.8333, 0.1667, 0.2213], ["N", 0.1667, 0.6667, 0.235], ["N", 0.3333, 1.0, 0.235], ["N", 0.1667, 0.1667, 0.235], ["N", 0.3333, 0.5, 0.235], ["N", 0.5, 0.8333, 0.235], ["N", 0.5, 0.3333, 0.235], ["N", 0.6667, 0.6667, 0.235], ["N", 0.8333, 1.0, 0.235], ["N", 0.6667, 0.1667, 0.235], ["N", 0.8333, 0.5, 0.235], ["N", 0.0, 0.8333, 0.235], ["N", 1.0, 0.3333, 0.235], ["H", 0.3333, 1.0, 0.2567], ["H", 0.1667, 0.1667, 0.2567], ["H", 0.3333, 0.5, 0.2567], ["H", 0.5, 0.8333, 0.2567], ["H", 0.6667, 0.6667, 0.2567], ["H", 0.6667, 0.1667, 0.2567], ["H", 0.8333, 0.5, 0.2567], ["H", 0.0, 0.8333, 0.2567], ["H", 1.0, 0.3333, 0.2567], ["O", 0.1704, 0.6576, 0.7109], ["O", 0.236, 0.2421, 0.7344], ["O", 0.7288, 0.7073, 0.7384], ["O", 0.0434, 0.1855, 0.6911], ["O", 0.1665, 0.8432, 0.9591], ["O", 0.1501, 0.7305, 0.9115], ["O", 0.8487, 0.1834, 0.8583], ["Ta", 0.7616, 0.7909, 0.9291], ["O", 0.3015, 0.558, 0.692], ["Ta", 0.2262, 0.6988, 0.6714], ["O", 0.3293, 0.0368, 0.7287], ["O", 0.6366, 0.2786, 0.9115], ["Nb", 0.9804, 0.6571, 0.9342], ["O", 0.8755, 0.9414, 0.8519], ["O", 0.1814, 0.0104, 0.9001], ["O", 0.5758, 0.4511, 0.8566], ["O", 0.4586, 0.9922, 0.8016], ["Nb", 0.8278, 0.2995, 0.832], ["O", 0.8928, 0.2135, 0.7315], ["Ta", 0.7836, 0.0071, 0.8793], ["O", 0.8076, 0.627, 0.6891], ["O", 0.4308, 0.8265, 0.6788], ["O", 0.6654, 0.1132, 0.6897], ["Nb", 0.4091, 0.4337, 0.8763], ["O", 0.3204, 0.4784, 0.9086], ["Ta", 0.6912, 0.4751, 0.8269], ["O", 0.6672, 0.8149, 0.9593], ["O", 0.2571, 0.1567, 0.9574], ["O", 0.6469, 0.8543, 0.6365], ["O", 0.3914, 0.9791, 0.9065], ["Nb", 0.6007, 0.9566, 0.6636], ["O", 0.9625, 0.9725, 0.9628], ["O", 0.993, 0.9118, 0.6821], ["O", 0.2718, 0.1163, 0.6834], ["O", 0.2749, 0.3008, 0.8582], ["O", 0.658, 0.8171, 0.8961], ["O", 0.4104, 0.7561, 0.9125], ["O", 0.9473, 0.9671, 0.7344], ["O", 0.2114, 0.874, 0.7732], ["O", 0.0229, 0.9992, 0.635], ["O", 0.7276, 0.3754, 0.6373], ["Nb", 0.3727, 0.2225, 0.7141], ["O", 0.597, 0.8389, 0.7797], ["O", 0.9956, 0.5482, 0.9625], ["O", 0.9859, 0.4054, 0.8085], ["O", 0.9509, 0.8135, 0.9221], ["O", 0.6401, 0.3177, 0.9622], ["Nb", 0.296, 0.0269, 0.8029], ["O", 0.1962, 0.3902, 0.9649], ["O", 0.6523, 0.6076, 0.9142], ["O", 0.7666, 0.9409, 0.685], ["O", 0.8263, 0.3955, 0.6941], ["O", 0.8264, 0.4384, 0.852], ["Nb", 0.3474, 0.4645, 0.6604], ["Ta", 0.8888, 0.7832, 0.7136], ["O", 0.6704, 0.3034, 0.8127], ["Ta", 0.6337, 0.4354, 0.9306], ["Ta", 0.3003, 0.5962, 0.7338], ["O", 0.4516, 0.3456, 0.9108], ["Nb", 0.9261, 0.0517, 0.6653], ["O", 0.2046, 0.3323, 0.6378], ["O", 0.4373, 0.6074, 0.8579], ["O", 0.0211, 0.7611, 0.7316], ["O", 0.6079, 0.0809, 0.7466], ["O", 0.4853, 0.4528, 0.9598], ["O", 0.8507, 0.6529, 0.8264], ["Nb", 0.1714, 0.9683, 0.6574], ["O", 0.4864, 0.0028, 0.9586], ["O", 0.3586, 0.7818, 0.745], ["O", 0.862, 0.1367, 0.6386], ["O", 0.3656, 0.1831, 0.7853], ["O", 0.1347, 0.4701, 0.7535], ["O", 0.7854, 0.1586, 0.7952], ["O", 0.1314, 0.2141, 0.9188], ["O", 0.4983, 0.5267, 0.6364], ["O", 0.0325, 0.2063, 0.7724], ["O", 0.326, 0.7126, 0.9641], ["Nb", 0.2975, 0.3587, 0.938], ["O", 0.6142, 0.9297, 0.8554], ["O", 0.8305, 0.5213, 0.9148], ["O", 0.8936, 0.9909, 0.9108], ["O", 0.6976, 0.0721, 0.9078], ["O", 0.4043, 0.3806, 0.6877], ["Ta", 0.9576, 0.332, 0.7704], ["O", 0.5337, 0.0256, 0.6356], ["Ta", 0.6102, 0.0144, 0.7817], ["Ta", 0.088, 0.0366, 0.9307], ["O", 0.8223, 0.3668, 0.7542], ["O", 0.6144, 0.5375, 0.7962], ["O", 0.7956, 0.639, 0.959], ["O", 0.8145, 0.8124, 0.7942], ["O", 0.7933, 0.1858, 0.9608], ["Ta", 0.6453, 0.1503, 0.9366], ["O", 0.2951, 0.0984, 0.6318], ["O", 0.0689, 0.8324, 0.8574], ["O", 0.2097, 0.8595, 0.6862], ["O", 0.3192, 0.7967, 0.8612], ["O", 0.4465, 0.5909, 0.7501], ["Ta", 0.3198, 0.8289, 0.9362], ["O", 0.3021, 0.6255, 0.6393], ["O", 0.0994, 0.9786, 0.8091], ["O", 0.1944, 0.8228, 0.6363], ["O", 0.8727, 0.6604, 0.6349], ["Nb", 0.6557, 0.7014, 0.7748], ["Ta", 0.7222, 0.2503, 0.7195], ["Nb", 0.8491, 0.5202, 0.6617], ["O", 0.5655, 0.2852, 0.7198], ["Nb", 0.2575, 0.927, 0.8751], ["O", 0.3315, 0.0502, 0.8449], ["Ta", 0.033, 0.1554, 0.734], ["Nb", 0.2269, 0.8458, 0.735], ["O", 0.0386, 0.5623, 0.6569], ["Ta", 0.4665, 0.7723, 0.8745], ["Nb", 0.9513, 0.852, 0.8311]]}, "structure_after_r2scan": {"lattice_angstrom": [[9.567, 5.524, 0.0], [-9.567, 5.524, 0.0], [0.0, 0.0, 46.935]], "sites_fractional": [["Ga", 0.0073, 0.506, 0.601], ["Ga", 0.1728, 0.833, 0.5962], ["Ga", 0.005, 0.0007, 0.5956], ["Ga", 0.1761, 0.3336, 0.5999], ["Ga", 0.3352, 0.6641, 0.5974], ["Ga", 0.333, 0.1611, 0.5981], ["Ga", 0.5061, 0.5028, 0.5979], ["Ga", 0.6683, 0.836, 0.5991], ["Ga", 0.505, 0.0013, 0.5963], ["Ga", 0.6727, 0.3345, 0.5984], ["Ga", 0.8384, 0.6674, 0.5977], ["Ga", 0.8392, 0.1644, 0.6], ["N", 0.1687, 0.6647, 0.5839], ["N", 0.3383, 0.9999, 0.5832], ["N", 0.1714, 0.1688, 0.5838], ["N", 0.3382, 0.4992, 0.5843], ["N", 0.5007, 0.8312, 0.584], ["N", 0.5026, 0.3316, 0.5859], ["N", 0.6717, 0.6699, 0.585], ["N", 0.8369, 1.0, 0.584], ["N", 0.6757, 0.1696, 0.5849], ["N", 0.8398, 0.4999, 0.5844], ["N", 0.0052, 0.8333, 0.5838], ["N", 0.0072, 0.3366, 0.5878], ["Ga", 0.1661, 0.6656, 0.5425], ["Ga", 0.334, 0.0001, 0.542], ["Ga", 0.1675, 0.1677, 0.5424], ["Ga", 0.3336, 0.4995, 0.5427], ["Ga", 0.5, 0.8327, 0.5425], ["Ga", 0.5003, 0.333, 0.5432], ["Ga", 0.6675, 0.6677, 0.5429], ["Ga", 0.8331, 1.0, 0.5426], ["Ga", 0.6687, 0.1676, 0.5429], ["Ga", 0.835, 0.5, 0.5429], ["Ga", 0.0003, 0.8329, 0.5422], ["Ga", 0.0011, 0.3344, 0.544], ["N", 0.0, 0.5, 0.5288], ["N", 0.1667, 0.8333, 0.5288], ["N", 0.0, 0.0, 0.5288], ["N", 0.1667, 0.3333, 0.5288], ["N", 0.3333, 0.6667, 0.5288], ["N", 0.3333, 0.1667, 0.5288], ["N", 0.5, 0.5, 0.5288], ["N", 0.6667, 0.8333, 0.5288], ["N", 0.5, 0.0, 0.5288], ["N", 0.6667, 0.3333, 0.5288], ["N", 0.8333, 0.6667, 0.5288], ["N", 0.8333, 0.1667, 0.5288], ["Ga", 0.0, 0.5, 0.4871], ["Ga", 0.1667, 0.8333, 0.4871], ["Ga", 0.0, 0.0, 0.4871], ["Ga", 0.1667, 0.3333, 0.4871], ["Ga", 0.3333, 0.6667, 0.4871], ["Ga", 0.3333, 0.1667, 0.4871], ["Ga", 0.5, 0.5, 0.4871], ["Ga", 0.6667, 0.8333, 0.4871], ["Ga", 0.5, 0.0, 0.4871], ["Ga", 0.6667, 0.3333, 0.4871], ["Ga", 0.8333, 0.6667, 0.4871], ["Ga", 0.8333, 0.1667, 0.4871], ["N", 0.1667, 0.6667, 0.4735], ["N", 0.3333, 1.0, 0.4735], ["N", 0.1667, 0.1667, 0.4735], ["N", 0.3333, 0.5, 0.4735], ["N", 0.5, 0.8333, 0.4735], ["N", 0.5, 0.3333, 0.4735], ["N", 0.6667, 0.6667, 0.4735], ["N", 0.8333, 1.0, 0.4735], ["N", 0.6667, 0.1667, 0.4735], ["N", 0.8333, 0.5, 0.4735], ["N", 0.0, 0.8333, 0.4735], ["N", 1.0, 0.3333, 0.4735], ["Ga", 0.1667, 0.6667, 0.4318], ["Ga", 0.3333, 1.0, 0.4318], ["Ga", 0.1667, 0.1667, 0.4318], ["Ga", 0.3333, 0.5, 0.4318], ["Ga", 0.5, 0.8333, 0.4318], ["Ga", 0.5, 0.3333, 0.4318], ["Ga", 0.6667, 0.6667, 0.4318], ["Ga", 0.8333, 1.0, 0.4318], ["Ga", 0.6667, 0.1667, 0.4318], ["Ga", 0.8333, 0.5, 0.4318], ["Ga", 0.0, 0.8333, 0.4318], ["Ga", 1.0, 0.3333, 0.4318], ["N", 0.0, 0.5, 0.4182], ["N", 0.1667, 0.8333, 0.4182], ["N", 0.0, 0.0, 0.4182], ["N", 0.1667, 0.3333, 0.4182], ["N", 0.3333, 0.6667, 0.4182], ["N", 0.3333, 0.1667, 0.4182], ["N", 0.5, 0.5, 0.4182], ["N", 0.6667, 0.8333, 0.4182], ["N", 0.5, 0.0, 0.4182], ["N", 0.6667, 0.3333, 0.4182], ["N", 0.8333, 0.6667, 0.4182], ["N", 0.8333, 0.1667, 0.4182], ["Ga", 0.0, 0.5, 0.3765], ["Ga", 0.1667, 0.8333, 0.3765], ["Ga", 0.0, 0.0, 0.3765], ["Ga", 0.1667, 0.3333, 0.3765], ["Ga", 0.3333, 0.6667, 0.3765], ["Ga", 0.3333, 0.1667, 0.3765], ["Ga", 0.5, 0.5, 0.3765], ["Ga", 0.6667, 0.8333, 0.3765], ["Ga", 0.5, 0.0, 0.3765], ["Ga", 0.6667, 0.3333, 0.3765], ["Ga", 0.8333, 0.6667, 0.3765], ["Ga", 0.8333, 0.1667, 0.3765], ["N", 0.1667, 0.6667, 0.3628], ["N", 0.3333, 1.0, 0.3628], ["N", 0.1667, 0.1667, 0.3628], ["N", 0.3333, 0.5, 0.3628], ["N", 0.5, 0.8333, 0.3628], ["N", 0.5, 0.3333, 0.3628], ["N", 0.6667, 0.6667, 0.3628], ["N", 0.8333, 1.0, 0.3628], ["N", 0.6667, 0.1667, 0.3628], ["N", 0.8333, 0.5, 0.3628], ["N", 0.0, 0.8333, 0.3628], ["N", 1.0, 0.3333, 0.3628], ["H", 0.3333, 1.0, 0.3411], ["H", 0.1667, 0.1667, 0.3411], ["H", 0.3333, 0.5, 0.3411], ["H", 0.5, 0.8333, 0.3411], ["H", 0.6667, 0.6667, 0.3411], ["H", 0.6667, 0.1667, 0.3411], ["H", 0.8333, 0.5, 0.3411], ["H", 0.0, 0.8333, 0.3411], ["H", 1.0, 0.3333, 0.3411], ["Ga", 0.9983, 0.5048, 0.0005], ["Ga", 0.1648, 0.8344, 0.9984], ["Ga", 0.9936, 0.9975, 0.0002], ["Ga", 0.1637, 0.3369, 0.002], ["Ga", 0.332, 0.6702, 0.0014], ["Ga", 0.3239, 0.1635, 0.9982], ["Ga", 0.4974, 0.4969, 0.9989], ["Ga", 0.666, 0.8332, 0.9987], ["Ga", 0.4977, 0.0004, 0.0015], ["Ga", 0.6604, 0.3311, 0.0006], ["Ga", 0.8289, 0.6647, 0.9985], ["Ga", 0.8235, 0.1673, 0.9979], ["N", 0.165, 0.67, 0.0145], ["N", 0.3288, 0.0009, 0.0131], ["N", 0.1606, 0.1663, 0.0135], ["N", 0.3351, 0.5041, 0.0139], ["N", 0.503, 0.8357, 0.0139], ["N", 0.4914, 0.3284, 0.0132], ["N", 0.6629, 0.6647, 0.0127], ["N", 0.8294, 0.003, 0.0127], ["N", 0.6616, 0.1673, 0.0146], ["N", 0.8275, 0.4988, 0.0134], ["N", 0.9965, 0.8305, 0.013], ["N", 0.9934, 0.3338, 0.0125], ["Ga", 0.1665, 0.6677, 0.0554], ["Ga", 0.3324, 0.0003, 0.0548], ["Ga", 0.1662, 0.1662, 0.0551], ["Ga", 0.3348, 0.5013, 0.0553], ["Ga", 0.5012, 0.8339, 0.0552], ["Ga", 0.4984, 0.3322, 0.0548], ["Ga", 0.6663, 0.6663, 0.0546], ["Ga", 0.8325, 0.0007, 0.0545], ["Ga", 0.6664, 0.1669, 0.0555], ["Ga", 0.8325, 0.5002, 0.055], ["Ga", 0.9997, 0.8323, 0.0547], ["Ga", 0.9981, 0.333, 0.0548], ["N", 0.0, 0.5, 0.069], ["N", 0.1667, 0.8333, 0.069], ["N", 0.0, 0.0, 0.069], ["N", 0.1667, 0.3333, 0.069], ["N", 0.3333, 0.6667, 0.069], ["N", 0.3333, 0.1667, 0.069], ["N", 0.5, 0.5, 0.069], ["N", 0.6667, 0.8333, 0.069], ["N", 0.5, 0.0, 0.069], ["N", 0.6667, 0.3333, 0.069], ["N", 0.8333, 0.6667, 0.069], ["N", 0.8333, 0.1667, 0.069], ["Ga", 0.0, 0.5, 0.1107], ["Ga", 0.1667, 0.8333, 0.1107], ["Ga", 0.0, 0.0, 0.1107], ["Ga", 0.1667, 0.3333, 0.1107], ["Ga", 0.3333, 0.6667, 0.1107], ["Ga", 0.3333, 0.1667, 0.1107], ["Ga", 0.5, 0.5, 0.1107], ["Ga", 0.6667, 0.8333, 0.1107], ["Ga", 0.5, 0.0, 0.1107], ["Ga", 0.6667, 0.3333, 0.1107], ["Ga", 0.8333, 0.6667, 0.1107], ["Ga", 0.8333, 0.1667, 0.1107], ["N", 0.1667, 0.6667, 0.1243], ["N", 0.3333, 1.0, 0.1243], ["N", 0.1667, 0.1667, 0.1243], ["N", 0.3333, 0.5, 0.1243], ["N", 0.5, 0.8333, 0.1243], ["N", 0.5, 0.3333, 0.1243], ["N", 0.6667, 0.6667, 0.1243], ["N", 0.8333, 1.0, 0.1243], ["N", 0.6667, 0.1667, 0.1243], ["N", 0.8333, 0.5, 0.1243], ["N", 0.0, 0.8333, 0.1243], ["N", 1.0, 0.3333, 0.1243], ["Ga", 0.1667, 0.6667, 0.166], ["Ga", 0.3333, 1.0, 0.166], ["Ga", 0.1667, 0.1667, 0.166], ["Ga", 0.3333, 0.5, 0.166], ["Ga", 0.5, 0.8333, 0.166], ["Ga", 0.5, 0.3333, 0.166], ["Ga", 0.6667, 0.6667, 0.166], ["Ga", 0.8333, 1.0, 0.166], ["Ga", 0.6667, 0.1667, 0.166], ["Ga", 0.8333, 0.5, 0.166], ["Ga", 0.0, 0.8333, 0.166], ["Ga", 1.0, 0.3333, 0.166], ["N", 0.0, 0.5, 0.1796], ["N", 0.1667, 0.8333, 0.1796], ["N", 0.0, 0.0, 0.1796], ["N", 0.1667, 0.3333, 0.1796], ["N", 0.3333, 0.6667, 0.1796], ["N", 0.3333, 0.1667, 0.1796], ["N", 0.5, 0.5, 0.1796], ["N", 0.6667, 0.8333, 0.1796], ["N", 0.5, 0.0, 0.1796], ["N", 0.6667, 0.3333, 0.1796], ["N", 0.8333, 0.6667, 0.1796], ["N", 0.8333, 0.1667, 0.1796], ["Ga", 0.0, 0.5, 0.2213], ["Ga", 0.1667, 0.8333, 0.2213], ["Ga", 0.0, 0.0, 0.2213], ["Ga", 0.1667, 0.3333, 0.2213], ["Ga", 0.3333, 0.6667, 0.2213], ["Ga", 0.3333, 0.1667, 0.2213], ["Ga", 0.5, 0.5, 0.2213], ["Ga", 0.6667, 0.8333, 0.2213], ["Ga", 0.5, 0.0, 0.2213], ["Ga", 0.6667, 0.3333, 0.2213], ["Ga", 0.8333, 0.6667, 0.2213], ["Ga", 0.8333, 0.1667, 0.2213], ["N", 0.1667, 0.6667, 0.235], ["N", 0.3333, 1.0, 0.235], ["N", 0.1667, 0.1667, 0.235], ["N", 0.3333, 0.5, 0.235], ["N", 0.5, 0.8333, 0.235], ["N", 0.5, 0.3333, 0.235], ["N", 0.6667, 0.6667, 0.235], ["N", 0.8333, 1.0, 0.235], ["N", 0.6667, 0.1667, 0.235], ["N", 0.8333, 0.5, 0.235], ["N", 0.0, 0.8333, 0.235], ["N", 1.0, 0.3333, 0.235], ["H", 0.3333, 1.0, 0.2567], ["H", 0.1667, 0.1667, 0.2567], ["H", 0.3333, 0.5, 0.2567], ["H", 0.5, 0.8333, 0.2567], ["H", 0.6667, 0.6667, 0.2567], ["H", 0.6667, 0.1667, 0.2567], ["H", 0.8333, 0.5, 0.2567], ["H", 0.0, 0.8333, 0.2567], ["H", 1.0, 0.3333, 0.2567], ["O", 0.1755, 0.6154, 0.6997], ["O", 0.2475, 0.2539, 0.7312], ["O", 0.738, 0.7038, 0.7381], ["O", 0.0314, 0.1621, 0.6882], ["O", 0.1776, 0.8567, 0.958], ["O", 0.1734, 0.7311, 0.9124], ["O", 0.8819, 0.2019, 0.8569], ["Ta", 0.7893, 0.805, 0.9302], ["O", 0.3517, 0.5186, 0.6937], ["Ta", 0.216, 0.6964, 0.6636], ["O", 0.3574, 0.0107, 0.7236], ["O", 0.6498, 0.2914, 0.9099], ["Nb", 0.0025, 0.6621, 0.9335], ["O", 0.9098, 0.9635, 0.8503], ["O", 0.2287, 0.0092, 0.9006], ["O", 0.5783, 0.4405, 0.8567], ["O", 0.4673, 0.9946, 0.798], ["Nb", 0.8519, 0.3093, 0.8307], ["O", 0.9002, 0.2018, 0.7293], ["Ta", 0.8127, 0.0276, 0.8806], ["O", 0.805, 0.6026, 0.6903], ["O", 0.4128, 0.8144, 0.6772], ["O", 0.6486, 0.1021, 0.689], ["Nb", 0.4146, 0.4412, 0.8761], ["O", 0.3211, 0.477, 0.9084], ["Ta", 0.7058, 0.4781, 0.8294], ["O", 0.6887, 0.8247, 0.9596], ["O", 0.2777, 0.1548, 0.9584], ["O", 0.667, 0.8626, 0.6376], ["O", 0.4588, 0.0072, 0.9122], ["Nb", 0.5881, 0.9473, 0.6642], ["O", 0.9808, 0.9707, 0.9614], ["O", 0.9636, 0.8827, 0.6797], ["O", 0.2303, 0.0846, 0.6914], ["O", 0.2798, 0.3133, 0.8574], ["O", 0.6835, 0.8358, 0.8966], ["O", 0.4317, 0.7611, 0.913], ["O", 0.9752, 0.9573, 0.7329], ["O", 0.2255, 0.8677, 0.7672], ["O", 0.0197, 0.999, 0.635], ["O", 0.699, 0.3581, 0.6378], ["Nb", 0.3789, 0.1938, 0.7204], ["O", 0.6037, 0.83, 0.7812], ["O", 0.0104, 0.5558, 0.9629], ["O", 0.0042, 0.406, 0.805], ["O", 0.9775, 0.8197, 0.9203], ["O", 0.6436, 0.3223, 0.9611], ["Nb", 0.3039, 0.025, 0.7944], ["O", 0.1961, 0.3732, 0.9639], ["O", 0.6719, 0.6218, 0.9147], ["O", 0.7476, 0.9349, 0.687], ["O", 0.8325, 0.3804, 0.6912], ["O", 0.8589, 0.4576, 0.8495], ["Nb", 0.3693, 0.4142, 0.6635], ["Ta", 0.8943, 0.7642, 0.7133], ["O", 0.6847, 0.3053, 0.8144], ["Ta", 0.6498, 0.446, 0.9299], ["Ta", 0.3147, 0.5667, 0.7311], ["O", 0.4657, 0.358, 0.9097], ["Nb", 0.8997, 0.0298, 0.6638], ["O", 0.2178, 0.3291, 0.6389], ["O", 0.4604, 0.6241, 0.8591], ["O", 0.0243, 0.7304, 0.7303], ["O", 0.6297, 0.0688, 0.7458], ["O", 0.4926, 0.4594, 0.9594], ["O", 0.843, 0.6702, 0.833], ["Nb", 0.1626, 0.9731, 0.6598], ["O", 0.4895, 0.0024, 0.9621], ["O", 0.3548, 0.7511, 0.7386], ["O", 0.857, 0.1378, 0.639], ["O", 0.3681, 0.1655, 0.7696], ["O", 0.1438, 0.4537, 0.7501], ["O", 0.7984, 0.1587, 0.795], ["O", 0.1631, 0.2005, 0.9169], ["O", 0.5084, 0.512, 0.6379], ["O", 0.0366, 0.1886, 0.7696], ["O", 0.3335, 0.716, 0.9642], ["Nb", 0.3093, 0.3584, 0.9375], ["O", 0.647, 0.9469, 0.8554], ["O", 0.8465, 0.529, 0.9149], ["O", 0.9184, 0.9956, 0.9101], ["O", 0.7376, 0.1031, 0.9062], ["O", 0.433, 0.3183, 0.6858], ["Ta", 0.9683, 0.3188, 0.7684], ["O", 0.524, 0.011, 0.6349], ["Ta", 0.6248, 0.0099, 0.7817], ["Ta", 0.1222, 0.0278, 0.9318], ["O", 0.8346, 0.3593, 0.7526], ["O", 0.6356, 0.5394, 0.7965], ["O", 0.8176, 0.6543, 0.9586], ["O", 0.8297, 0.814, 0.7927], ["O", 0.7751, 0.1696, 0.9605], ["Ta", 0.6352, 0.1455, 0.9333], ["O", 0.2977, 0.1093, 0.6361], ["O", 0.0952, 0.8428, 0.8522], ["O", 0.1861, 0.8384, 0.6859], ["O", 0.358, 0.831, 0.862], ["O", 0.4559, 0.5793, 0.7527], ["Ta", 0.3432, 0.8392, 0.9365], ["O", 0.2978, 0.6354, 0.6359], ["O", 0.115, 0.9776, 0.8035], ["O", 0.1821, 0.826, 0.6359], ["O", 0.8465, 0.6479, 0.636], ["Nb", 0.665, 0.6955, 0.7748], ["Ta", 0.7332, 0.2438, 0.7188], ["Nb", 0.8331, 0.502, 0.6593], ["O", 0.5756, 0.2722, 0.7241], ["Nb", 0.2727, 0.9413, 0.8677], ["O", 0.3415, 0.064, 0.8371], ["Ta", 0.0438, 0.1445, 0.7305], ["Nb", 0.2313, 0.8195, 0.7291], ["O", 0.0172, 0.5399, 0.6432], ["Ta", 0.5006, 0.7919, 0.8759], ["Nb", 0.9606, 0.8641, 0.8278]]}, "definitions": "The barrier for holes is the channel's valence edge less the insulator's, and that for electrons is the insulator's conduction edge less the channel's. By our own rule, the glass's valence edge passes over one filled level for every 20 anions, which in oxides usually puts it 0.2 to 0.7 eV under the highest, and with nitrogen can put it further. Its conduction edge passes over up to as many empty levels that are spread over fewer than ten atoms.", "run_times": ["r²SCAN and HSE06 on the channel's crystal (4 atoms): 11 s on 16 vCPUs (Intel Xeon).", "melt, quench and vibrations of the glass with PET-MAD, 6 runs (98 atoms): 1,525 to 1,622 s each on 4 vCPUs (AMD EPYC).", "r²SCAN relaxation of the glass in the DFT code, 6 runs (98 atoms): 204 to 607 s each on 16 vCPUs (AMD EPYC, Intel Xeon).", "levels of the glass in the DFT code, once with HSE06 and twice with dielectric-dependent PBE0, 6 runs (98 atoms): 235 to 574 s each on 16 vCPUs (AMD EPYC, Intel Xeon).", "melt and quench of the insulator on the channel with PET-MAD, 10 runs (282 atoms): 754 to 1,486 s each on 16 vCPUs (AMD EPYC, Intel Xeon).", "r²SCAN relaxation of the stack in the DFT code, 10 runs (372 atoms): 344 to 910 s each on 16 vCPUs (AMD EPYC, Intel Xeon)."]}